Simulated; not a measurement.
{"title": "an adsorbed TaBr₃ taking Br from the terrace, and leaving as TaBr₄, on Ta(110) with 1 Br on the cell's terrace", "sort": "a metal adatom's uptake of a ligand, and its desorption", "process": "chemical etching, by neutral molecules or atoms in a vacuum, with no ions, light or solvent", "equation": "*TaBr₃ + *Br → TaBr₄(g)", "notation": "A star marks an atom or group that is bound to the metal, and (g) one molecule in the gas. The adatom is written with every ligand that touches it, whether or not that also touches the terrace.", "surface": "Ta(110), with one Ta adatom as *TaBr₃, and 1 further Br on the terrace in each cell (0.8 per nm²). A learned potential relaxed 240 arrangements, and DFT 3 of the lowest that have just those ligands on the adatom, a further Br near it and a whole terrace. The lowest that kept those ligands and the terrace in DFT is used, and another form may be lower.", "series": [{"series": "A metal's adatom takes a ligand from the terrace and desorbs (the element that it takes: Br; the atoms of that element that it already has: 3; its other ligands, which are O atoms: 0; the atoms of that element on the cell's terrace: 1)", "what_changes": "the metal and its face", "here": "Ta on Ta(110)"}, {"series": "A metal's adatom takes a ligand from the terrace and desorbs (the metal and its face: Ta on Ta(110); the atoms of that element that it already has: 3; its other ligands, which are O atoms: 0; the atoms of that element on the cell's terrace: 1)", "what_changes": "the element that it takes", "here": "Br"}, {"series": "A metal's adatom takes a ligand from the terrace and desorbs (the metal and its face: Ta on Ta(110); the element that it takes: Br; its other ligands, which are O atoms: 0; the atoms of that element on the cell's terrace: 1)", "what_changes": "the atoms of that element that it already has", "here": 3}, {"series": "A metal's adatom takes a ligand from the terrace and desorbs (the metal and its face: Ta on Ta(110); the element that it takes: Br; the atoms of that element that it already has: 3; its other ligands, which are O atoms: 0)", "what_changes": "the atoms of that element on the cell's terrace", "here": 1}], "method": {"slab": "The slab was cut from the bulk crystal, with 4 atomic layers. The lowest 2 are held at the bulk's places. For this record DFT relaxed all but the 32 held atoms of the slab's 69 (Ta₆₅Br₄), in a periodic cell of 11.41 by 11.41 Å at 109° (1.23 nm²) that is 25 Å high.", "dft": "Plane-wave PAW DFT, with a cutoff of 510 eV (around which the plane waves fade out), a 3×3 mesh of k-points shifted from Γ by 0.5 and 0.5 of a step, Gaussian smearing of 0.2 eV and a dipole correction. Each gas is one molecule in a box, at the same cutoff. Structures were converged on r²SCAN+rVV10's own forces, to 0.03 eV/Å unless a doubt says otherwise, by our optimiser, in which a learned potential only chooses the next point. Each energy is then a single point with a search for lower electronic states, magnetic ones included. The values in rev-vdW-DF2 and RPBE are such single points on r²SCAN+rVV10's structures, and not those methods' own minima or saddles. RPBE has no dispersion term, so can put a state that dispersion binds, as it does a large adsorbed molecule, far too high.", "search": "Paths were searched with the potential PET-MAD (PET-MAD-S 1.6, learned from r²SCAN without spin), with D3(BJ) added. From 2 choices of reacting atoms it relaxed 240 poses with the bonds half made, tried to climb from 0 of them to saddles, and drove the bonds from 78 other starts, and found 0 paths. The choices were of these sorts: with Br pulled along the terrace; with Br pulled off the terrace. 2 of the lowest paths were then tried in DFT. A path, or another reaction altogether, may exist. Beside those counts, a second search from 20 new starts, with another learned potential, offered DFT two further paths.", "zero_point_terms": "They are harmonic, from the vibrations of 9 atoms at and around the reacting bonds, with all the others held.", "warnings": "The optimiser's points go through the program's interface for dynamics, which can warn of a trajectory's energy whenever the search jumps to an unrelated structure. A real change of electronic state at a given structure shows against its single point, and is then listed as a doubt."}, "known_errors": ["This sort of step hasn't been checked against measurements. In a related check of 14 measured bonds of H, O, Cl and I atoms to metals, r²SCAN+rVV10 overbound by a mean 12% (28% in the four with a halogen), where RPBE erred by 5%.", "In 25 such steps whose site and path were searched again, from other seeds and harder, the barrier moved by a mean 0.09 eV (16%). It fell by 0.1 to 0.2 eV in four, and rose by 0.1 to 0.5 eV in six. ", "Energies are electronic ones, extrapolated to no smearing, with no zero-point, thermal or entropy terms and no spin–orbit coupling. They hold for this slab and coverage, and the slab's size wasn't varied for this case.", "The adatom stands for one that a step edge, an ion or earlier etching has supplied, and the cost of making it isn't included. Real metals often etch through a thicker reacted layer, or as dimers and trimers, which weren't calculated."], "doubts": ["The leaving molecule has an open shell, for which semilocal DFT without spin–orbit coupling is less sure. That bears only on the energies to the gas."], "reacting_bonds": {"mechanism_searched": "The adatom binds one more Br, which may also stay bound to the terrace. The path ends at the adsorbed TaBr₄, if that has a minimum, and the desorption is then given only as an energy.", "bonds_to_form": ["Ta65–Br69"], "bonds_free_to_break_or_stay": ["Ta64–Br69", "Ta63–Br69", "Ta60–Br69", "Ta59–Br69"]}, "outcome": "No path for this step was found, so the barrier is unknown. The search ended thus: “It reacted in another way first.” The product is the lowest that a separate search with the potential found, relaxed by DFT.", "values": [{"quantity": "barrier", "definition": "No path was found.", "eV": null}, {"quantity": "reaction energy", "definition": "The energy of the products apart less that of the surface before the step. It's negative where the step releases energy.", "eV": {"r²SCAN+rVV10": 6.54, "rev-vdW-DF2": 5.77, "RPBE": 3.57}, "agreement": "The slab's 2 methods with dispersion agree on the sign, and span 0.77 eV, or 12% of r²SCAN+rVV10's value. RPBE, without dispersion, has the same sign as r²SCAN+rVV10.", "zero_point_term_to_add_eV": {"r²SCAN+rVV10": -0.02}}, {"quantity": "reaction energy to the lowest adsorbed product found", "definition": "The energy of the lowest adsorbed product found, less that of the surface before the step. It came from a later check, which compared the minima that DFT had already met with any new ones that a learned potential proposed and DFT relaxed. No path to it is given. In it the adatom is on 3 terrace atoms, and has Br at 2.79 Å (on 3 terrace atoms), Br at 2.79 Å (on 3 terrace atoms), Br at 2.96 Å (on 3 terrace atoms) and Br at 2.96 Å (on 3 terrace atoms).", "eV": {"r²SCAN+rVV10": 0.4, "rev-vdW-DF2": 0.31, "RPBE": 0.38}, "agreement": "The slab's 2 methods with dispersion agree on the sign, and span 0.09 eV, or 23% of r²SCAN+rVV10's value. RPBE, without dispersion, has the same sign as r²SCAN+rVV10."}, {"quantity": "desorption energy from the lowest adsorbed product found", "definition": "The energy of the products apart less that of this adsorbed product. No barrier to it was searched for.", "eV": {"r²SCAN+rVV10": 6.14, "rev-vdW-DF2": 5.46, "RPBE": 3.19}, "agreement": "The slab's 2 methods with dispersion agree on the sign, and span 0.68 eV, or 11% of r²SCAN+rVV10's value. RPBE, without dispersion, has the same sign as r²SCAN+rVV10."}], "states": {"about": "All of these are r²SCAN+rVV10's, unless a key names another method. An atom's number is its place in the cell, and a bonded neighbour is any atom within about 1.3 times the sum of the covalent radii, which at a saddle can be a mere contact. Energies count from the surface before the step, with any arriving gas far away. Atoms' moments are Hirshfeld's. Where a molecule has no bound empty level, its LUMO is a state of its box. A d band's centre is taken from 10 eV below the Fermi level to 5 eV above. The dipole is the whole cell's, and is positive where its positive end is on top.", "in_order": [{"state": "the surface before the step", "is": "a minimum", "energy_eV": 0.0, "lengths_Å": {"Ta65–Br69": 5.31, "Ta64–Br69": 2.66, "Ta63–Br69": 3.03, "Ta60–Br69": 3.05, "Ta59–Br69": 2.66}, "bonded_neighbours_Å": {"Ta59": "Br69 2.66, 10 Ta at 2.74 to 3.58", "Ta60": "10 Ta at 2.80 to 3.32, Br69 3.05", "Ta63": "10 Ta at 2.79 to 3.27, Br69 3.03", "Ta64": "Br69 2.66, 10 Ta at 2.74 to 3.58", "Ta65": "Ta52 2.63, Ta53 2.63, Ta49 2.71, Ta56 3.34, Br68 2.80, Br66 2.80, Br67 2.94", "Br69": "Ta59 2.66, Ta64 2.66, Ta63 3.03, Ta60 3.05"}, "bader_charges_e": {"Ta59": 0.03, "Ta60": 0.04, "Ta63": 0.02, "Ta64": 0.04, "Ta65": 0.3, "Br69": -0.66}, "work_function_eV": 3.96, "d_band_centres_from_the_fermi_level_eV": {"Ta59": 0.5, "Ta60": 0.6, "Ta63": 0.59, "Ta64": 0.52, "Ta65": 0.52}, "dipole_e_Å": 0.72}, {"state": "the surface after the step", "is": "a minimum", "bonded_neighbours_Å": {"Ta59": "10 Ta at 2.78 to 3.29", "Ta60": "10 Ta at 2.78 to 3.29", "Ta63": "10 Ta at 2.78 to 3.29", "Ta64": "10 Ta at 2.78 to 3.29"}, "bader_charges_e": {"Ta59": -0.13, "Ta60": -0.13, "Ta63": -0.13, "Ta64": -0.13}, "work_function_eV": 4.98, "dipole_e_Å": 0.04}, {"state": "the leaving gas", "is": "a molecule of TaBr₄", "lengths_Å": {"Ta65–Br69": 2.41}, "bonded_neighbours_Å": {"Ta65": "Br69 2.41, Br67 2.41, Br68 2.41, Br66 2.41", "Br69": "Ta65 2.41"}, "bader_charges_e": {"Ta65": 1.96, "Br69": -0.49}, "moments_muB": {"molecule": 1.0, "Ta65": 0.79}, "homo_lumo_gap_eV": {"r²SCAN+rVV10": 0.82}}]}, "structures": {"about": "Positions in Å of the reacting groups and the atoms that hold them, with the vacuum along +z. The minima and saddles are r²SCAN+rVV10's. The slab is periodic in its plane, so two bonded atoms may be printed a cell apart.", "the surface before the step": "Ta49 3.74 5.33 12.90; Ta50 2.77 8.12 12.93; Ta51 5.65 -0.07 12.94; Ta52 4.68 2.68 12.86; Ta53 6.69 5.46 12.84; Ta54 5.73 8.13 12.98; Ta56 7.67 2.69 13.02; Ta57 9.58 5.39 12.91; Ta59 -0.07 -0.12 12.94; Ta60 10.50 2.67 12.93; Ta63 2.82 -0.01 12.91; Ta64 1.95 2.84 12.95; Ta65 5.37 4.30 14.81; Br66 6.15 1.62 15.05; Br67 4.26 7.02 15.05; Br68 8.14 4.52 15.09; Br69 0.97 1.33 14.91", "the surface after the step": "Ta49 -3.80 -5.38 12.88; Ta50 -4.75 -2.69 12.89; Ta51 5.70 0.00 12.88; Ta52 4.75 2.69 12.89; Ta53 -0.95 -5.38 12.89; Ta54 -1.90 -2.69 12.88; Ta56 -3.80 2.69 12.88; Ta57 1.90 -5.38 12.89; Ta59 0.00 0.00 12.88; Ta60 -0.95 2.69 12.89; Ta63 2.85 0.00 12.89; Ta64 1.90 2.69 12.88"}, "run_times": ["search for an adatom's site with the learned potential PET-MAD and D3(BJ), 2 runs (69 atoms): 375 to 418 s each on 16 vCPUs (Intel Xeon).", "r²SCAN+rVV10 relaxation, with the learned potential PET-MAD choosing the steps, 11 runs (64 to 69 atoms): 307 to 1,801 s each on 16 vCPUs (AMD EPYC, AMD EPYC 9755, Intel Xeon 6975P-C).", "r²SCAN+rVV10 single point, with a search for lower electronic states, 11 runs (64 to 69 atoms): 1,984 to 4,327 s each on 16 vCPUs (AMD EPYC, AMD EPYC 9755, Intel Xeon, Intel Xeon 6975P-C).", "r²SCAN+rVV10 relaxations of a molecule in the DFT code, from several shapes and spins (5 atoms): 450 s on 8 vCPUs (AMD EPYC).", "search for the step's paths with the learned potential PET-MAD and D3(BJ), 2 runs (69 atoms): 2,419 to 3,977 s each on 16 vCPUs (AMD EPYC, Intel Xeon).", "starts for a second search with the learned potential PET-MAD and D3(BJ), 2 runs (69 atoms): 353 to 374 s each on 8 vCPUs (AMD EPYC).", "searches for saddles and their ends with a learned potential, and not DFT, 2 runs (69 atoms): 33 to 57 s each on one shared H100.", "single points on a second search's paths with the learned potential PET-MAD and D3(BJ), 2 runs (69 atoms): 35 to 43 s each on 4 vCPUs (AMD EPYC, Intel Xeon).", "r²SCAN+rVV10 search for saddles and their ends in the DFT code, with the learned potential PET-MAD choosing the steps, 2 runs (69 atoms): 4,269 to 16,857 s each on 16 vCPUs (Intel Xeon, Intel Xeon 6975P-C).", "search for the lowest product with the learned potential PET-MAD and D3(BJ) (69 atoms): 83 s on 16 vCPUs (Intel Xeon).", "r²SCAN+rVV10 relaxation of a molecule in the DFT code, with the learned potential PET-MAD choosing the steps, 2 runs (5 atoms): 67 to 151 s each on 16 vCPUs (AMD EPYC, Intel Xeon).", "r²SCAN+rVV10 single point of a molecule in the DFT code, with a search for lower electronic states, 2 runs (5 atoms): 27 to 59 s each on 16 vCPUs (AMD EPYC, Intel Xeon).", "rev-vdW-DF2 single point of a molecule in the DFT code, with a search for lower electronic states (5 atoms): 36 s on 16 vCPUs (AMD EPYC 9755).", "RPBE single point of a molecule in the DFT code, with a search for lower electronic states (5 atoms): 13 s on 16 vCPUs (AMD EPYC).", "rev-vdW-DF2 single point, with a search for lower electronic states, 4 runs (64 to 69 atoms): 827 to 1,281 s each on 16 vCPUs (AMD EPYC 9755, Intel Xeon, Intel Xeon 6975P-C).", "RPBE single point, with a search for lower electronic states, 5 runs (64 to 69 atoms): 848 to 1,233 s each on 16 vCPUs (AMD EPYC 9755, Intel Xeon).", "r²SCAN+rVV10 force constants by finite differences in the DFT code, 5 runs (5 to 69 atoms): 330 to 5,132 s each on 16 vCPUs (AMD EPYC, AMD EPYC 9755, Intel Xeon, Intel Xeon 6975P-C).", "a run of the DFT code that needed more memory (64 atoms): 873 s on 16 vCPUs (Intel Xeon 6975P-C).", "rev-vdW-DF2 single point, with a search for lower electronic states (64 atoms): 526 s on 32 vCPUs (AMD EPYC 9755)."]}